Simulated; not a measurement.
{"formula": "K3NpZr2S6", "space_group": "C2/m", "property": "relaxed structure and formation energy", "method": {"name": "r²SCAN", "program": "dft", "known_error": "On compounds of Pa to Cm in our tests, with or without rVV10, it missed over 50 measured formation enthalpies by 0.07 to 0.08 eV per atom and 147 volumes by 2.2% on average."}, "notes": ["A learned potential took the relaxation's first steps, and DFT finished it. No distortion of lower symmetry was looked for, except any that an order of spins or orbitals brings, so the crystal may be unstable against one.", "The values with spin–orbit coupling rest on a further run, with no atom moved and the spins started along c. All the others leave it out. With Pa to Cm we haven't tested the coupling's effect on the formation energy against measurement, and it can differ much between functionals and between programs.", "The hull is built from a list of measured and predicted phases of these elements, in the same method. Most of those were relaxed by a learned potential and then loosely by DFT, which in a few left the potential's cell as it was.", "In our tests the cohesive energies of 22 transition metals missed by 0.4 eV per atom on average, and a compound carries its elements' errors in proportion.", "In our tests the cohesive energies of Th to Cm missed by up to 1 eV per atom.", "The states at the Fermi level are averaged over about 0.1 eV.", "A label such as K1 counts that element's sites, in the structure's order.", "The formation energy is relative to bcc K, α-Np, ω-Zr (lower in r²SCAN than its usual form) and orthorhombic S₈.", "Our list of phases has no other structure of this formula, so none was compared.", "A partly filled 5f shell has several states in r²SCAN, and a calculation can end in one that is up to 0.1 eV per atom above the lowest, with another gap and another ranking of the magnetic orders. In our tests, r²SCAN's volumes for metals with moments on uranium, plutonium or americium ran from 6% too small to 15% too large.", "The moments on neptunium are the spins alone, without the orbital moment, which opposes the spin and is usually as large or larger. The real moments on neptunium, and their order, may be quite different, and in many such metals they vanish.", "Neptunium has no stable isotope, so this crystal is radioactive.", "DFT can miss strong correlation in the 5f bands of neptunium, so the real states at the Fermi level may be quite different.", "r²SCAN can give a metal moments that are too large, or that the real one lacks, and can choose the wrong order."], "structure": {"cell": {"a": 6.758, "b": 11.584, "c": 7.705, "beta": 106.64}, "sites": [["K", "2a", 0, 0, 0], ["K", "4g", 0, 0.3346, 0], ["Np", "2d", 0, 0.5, 0.5], ["Zr", "4h", 0, 0.1595, 0.5], ["S", "4i", 0.222, 0, 0.7067], ["S", "8j", 0.2431, 0.3251, 0.7001]], "relaxed_in": "r²SCAN", "before_relaxation": {"source": "a calculated one from the Alexandria database", "space_group": "C2/m", "cell": {"a": 6.707, "b": 11.619, "c": 7.761, "beta": 106.77}, "sites": [["K", "2a", 0, 0, 0], ["K", "4g", 0, 0.3352, 0], ["Np", "2d", 0, 0.5, 0.5], ["Zr", "4h", 0, 0.1668, 0.5], ["S", "4i", 0.2213, 0, 0.7011], ["S", "8j", 0.2402, 0.3271, 0.7015]]}}, "values": {"formation_energy_eV_per_atom": -1.809, "energy_above_hull_meV_per_atom": 26, "cohesive_energy_eV_per_atom": 4.81, "band_gap_eV": 0.0, "states_at_fermi_level_per_eV_per_atom": 0.19, "unenhanced_sommerfeld_coefficient_mJ_per_K2_per_mol_of_atoms": 0.46, "density_g_per_cm3": 4.19, "volume_Å3_per_atom": 24.08, "magnetic_order": "antiferromagnetic", "kind_of_order_is_decided_in_this_method": true, "net_moment_μB_per_formula_unit": 0.0, "formation_energy_with_spin_orbit_eV_per_atom": -1.796, "band_gap_with_spin_orbit_eV": 0.0, "states_at_fermi_level_with_spin_orbit_per_eV_per_atom": 0.2, "dimensions_of_bonding": 3, "is_polar": false, "nearest_neighbours_Å": {"Zr–S": 2.61, "Np–S": 2.78, "K–S": 3.05}, "neighbours": {"K1": "6 S (2 at 3.05 and 4 at 3.19 Å) [KS₆ octahedron, angles 75 to 105°]", "K2": "6 S (2 at 3.08, 2 at 3.14 and 2 at 3.20 Å) [KS₆ octahedron, angles 75 to 106°]", "Np": "6 S (4 at 2.78 and 2 at 2.79 Å) [NpS₆ octahedron, angles 86 to 94°]", "Zr": "6 S (2 at 2.61, 2 at 2.64 and 2 at 2.70 Å) [ZrS₆ octahedron, angles 84 to 93°]", "S1": "2 Zr at 2.61 Å, 1 Np at 2.79 Å and 3 K (1 at 3.05 and 2 at 3.14 Å)", "S2": "2 Zr at 2.64 and 2.70 Å, 1 Np at 2.78 Å and 3 K (1 at 3.08, 1 at 3.19 and 1 at 3.20 Å)"}, "shortest_distances_of_other_pairs_Å": {"Zr–Zr": 3.7, "K–K": 3.83, "Np–Zr": 3.85}, "lowest_mixture_of_other_formulas": [{"formula": "K2ZrS3", "space_group": "C2/m", "share_of_atoms": 0.5, "formation_energy_eV_per_atom": -1.727, "structure_is_by_analogy": true}, {"formula": "KNpS2", "space_group": "R-3m", "share_of_atoms": 0.333, "formation_energy_eV_per_atom": -1.984, "structure_is_from": "Alexandria"}, {"formula": "ZrS", "space_group": "P-6m2", "share_of_atoms": 0.167, "formation_energy_eV_per_atom": -1.859, "structure_is_by_analogy": true}], "energy_above_that_mixture_meV_per_atom": 26}, "notes_on_the_results": {"notes": ["Through its 6 S, Np shares edges with 6 Zr. Through its 6 S, Zr shares edges with 3 Np and 3 Zr. That count leaves out K."]}, "run_times": {"relaxation_and_ground_state": ["The learned potential PET-OMat, first guess at the structure, which DFT may not use (12 atoms): 9 s on 4 vCPUs (AMD EPYC).", "r²SCAN single point (12 atoms, 40 k-points, spin-polarised): 38 s on 4 vCPUs (Intel Xeon).", "r²SCAN single point, 10 runs (spin-polarised): from 23 s (12 atoms, 180 k-points, light settings) to 5.0 min (24 atoms, 180 k-points) on 16 vCPUs (Intel Xeon), summing to 15 min.", "r²SCAN relaxation, 2 runs (spin-polarised): 1.7 min (12 atoms, 180 k-points, 5 steps) and 7.0 min (24 atoms, 75 k-points, 11 steps) on 16 vCPUs.", "r²SCAN single point with band energies (24 atoms, 180 k-points, bands at 129 k-points, spin-polarised): 5.2 min on 16 vCPUs (Intel Xeon).", "r²SCAN single point with density of states (24 atoms, 36 k-points, 288-point k-mesh for the density of states, spin-polarised): 68 s on 16 vCPUs (AMD EPYC).", "r²SCAN+SOC single point with density of states (24 atoms, 36 k-points, 288-point k-mesh for the density of states): 29 min on 16 vCPUs (Intel Xeon).", "Together these used 16 vCPU-hours."]}}